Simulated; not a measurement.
{"material": "amorphous Si₉₂P₈ oxide", "nominal_atomic_percent": {"O": 67.11, "P": 2.63, "Si": 30.26}, "how_its_cells_were_made": "The learned potential PET-MAD-S 1.6 cooled 6 melts of about 100 atoms (starting temperature 4200 to 4500 K) at 93 to 99 K/ps, with its pressure corrected to DFT's, to 45% of their starting temperature, and then to 300 K in a few ps. VASP, in r²SCAN+rVV10 without spin, then relaxed each glass's atoms and volume at 0 K. Springs kept the hot anions from pairing. So fast a quench leaves more disorder than a real glass has, and the composition may really crystallise or unmix.", "cell": "Number 4 of 6. One cell's values scatter about the glass's.", "atoms_in_the_cell": {"O": 67, "P": 2, "Si": 31}, "structure": {"method": "A learned potential's quench, last relaxed in r²SCAN+rVV10 by our DFT code.", "cubic_cell_side_angstrom": 11.534, "positions_angstrom": {"O": [[7.46, 6.73, 9.9], [5.48, 5.55, 6.72], [0.42, 6.07, 8.49], [3.01, 7.72, 10.42], [9.81, 4.81, 0.48], [11.43, 6.55, 10.84], [9.56, 7.54, 5.87], [4.21, 2.68, 7.62], [6.37, 3.08, 6.46], [0.84, 5.28, 1.39], [7.53, 10.63, 3.14], [0.66, 8.4, 9.37], [9.58, 1.37, 3.46], [8.04, 5.01, 6.62], [2.13, 1.5, 6.65], [9.08, 2.83, 5.5], [3.62, 10.27, 6.41], [6.59, 4.48, 8.79], [6.28, 1.67, 1.31], [7.78, 9.52, 5.59], [7.93, 3.69, 2.02], [9.56, 3.6, 8.02], [4.84, 5.95, 4.2], [0.93, 9.48, 3.75], [4.72, 1.09, 5.64], [4.15, 3.53, 5.03], [0.14, 3.68, 9.54], [8.18, 2.03, 11.25], [6.95, 11.39, 11.16], [0.6, 0.17, 10.74], [10.62, 1.28, 0.99], [9.63, 10.92, 10.91], [11.26, 1.87, 7.37], [0.23, 6.99, 4.65], [0.46, 11.4, 5.52], [10.48, 7.09, 1.64], [10.01, 10.59, 2.29], [7.71, 7.9, 7.6], [4.81, 7.94, 6.12], [2.86, 4.72, 3.04], [8.8, 8.38, 3.13], [2.0, 3.86, 7.86], [5.71, 1.92, 10.39], [9.89, 7.48, 9.07], [3.3, 6.04, 0.84], [8.0, 6.27, 1.65], [7.02, 7.07, 5.15], [10.54, 5.03, 5.98], [2.42, 8.11, 5.32], [2.84, 8.3, 7.9], [7.85, 0.45, 5.35], [7.09, 4.69, 11.34], [2.36, 5.2, 10.08], [4.94, 5.91, 10.3], [8.13, 9.4, 0.85], [7.03, 2.22, 3.82], [5.5, 10.52, 4.62], [0.84, 11.19, 8.11], [9.51, 5.94, 3.78], [0.54, 0.46, 3.02], [5.33, 3.8, 2.65], [2.85, 11.3, 4.19], [2.54, 10.25, 9.77], [8.01, 9.3, 9.78], [2.37, 1.47, 9.23], [10.24, 1.61, 9.77], [2.02, 7.24, 2.8]], "P": [[11.33, 7.13, 9.44], [6.8, 1.49, 11.28]], "Si": [[8.22, 4.81, 0.93], [4.32, 4.47, 3.72], [9.14, 6.93, 2.56], [0.73, 0.7, 6.87], [7.12, 10.68, 4.7], [11.01, 5.86, 0.76], [4.87, 2.59, 6.14], [8.02, 8.0, 6.02], [3.44, 6.2, 10.78], [8.62, 9.78, 2.33], [2.69, 2.37, 7.91], [3.42, 8.67, 6.44], [6.48, 5.44, 10.07], [1.6, 0.03, 9.51], [8.15, 10.33, 11.04], [5.51, 6.63, 5.51], [10.36, 6.37, 5.09], [4.15, 11.21, 5.19], [1.27, 4.69, 9.02], [1.39, 7.97, 4.1], [6.61, 4.51, 7.2], [8.4, 1.74, 4.52], [10.59, 0.68, 11.02], [2.33, 8.71, 9.36], [2.25, 5.82, 2.04], [6.61, 2.83, 2.38], [10.68, 2.67, 8.69], [8.22, 7.88, 9.1], [9.33, 4.06, 6.49], [10.56, 0.58, 2.45], [1.23, 11.04, 4.12]]}}, "density": {"method": "The volume that VASP's r²SCAN+rVV10 gave after the learned potential's quench.", "known_error": "It was 4% from the measured density (root mean square) in 45 oxide glasses and dense films.", "g_per_cm3": 2.17}, "thermal_conductivity": {"method": "Calculated by the harmonic theory of Allen and Feldman, in r²SCAN+rVV10 without spin, by our plane-wave PAW DFT code. That relaxed the cell's atoms again at its volume, to 0.003 eV/Å, and found its force constants by perturbation theory, at 500 eV and Γ. They were interpolated to 4×4×4 wavevectors, with the long-ranged forces of the Born charges. A mode's diffusivity sums its couplings to the others by the heat flux, and we gave that sum's delta function a Gaussian's standard deviation of 1.5 meV, which is four spacings of the lower half of the modes. The modes have Bose–Einstein statistics, and the structure is frozen at every temperature. Anharmonicity, the long free paths of sound waves, any electrons' heat and a film's interfaces are left out.", "known_error": "It usually reads low, and it failed its check on films. For about 55 bulk oxide glasses at room temperature, it gave a median 0.8 of the measured value, and 0.65 to 1.1 for eight in ten. About a quarter of those were measured as diffusivities, which we multiplied by our own heat capacities. For 19 oxide and nitride films the median was 0.8 too, but that range was 0.5 to 1.6, and it predicted the changes between one laboratory's films no better than assuming none. In–Zn and In–Ga–Zn oxides read 0.45 to 0.75, and no oxide of Hf or Zr could be checked. Other temperatures are nearly unchecked, and the cold values can be much lower still, as Si₃N₄'s was at 100 K.", "at_300_k_w_per_m_k": 0.941, "along_x_y_and_z_at_300_k_w_per_m_k": [0.986, 0.935, 0.9], "by_temperature_w_per_m_k": {"100 K": 0.464, "150 K": 0.65, "200 K": 0.779, "250 K": 0.872, "300 K": 0.941, "400 K": 1.03, "500 K": 1.09, "600 K": 1.13}}, "dielectric_response": {"method": "Perturbation theory in r²SCAN+rVV10 by our DFT code, on a shifted 2×2×2 mesh, with the ions' part from the harmonic modes at Γ. One soft mode can dominate that part in a cell.", "known_error": "These weren't themselves checked against measurements. In 356 oxide cells both constants were a median 2% above those of a method in VASP, whose static constant erred by about 25% against measured oxides. That one was 1.6 to 1.8 times too high for five of nine films with much La or Zr, and only 0.4 to 0.6 of the four highest measured constants, those of Nb₂O₅, SrTa₂O₆, LaLuO₃ and a bismuth borate.", "electronic_dielectric_constant": 2.11, "static_dielectric_constant": 3.92, "mean_born_charges_e": {"O": -1.6, "P": 3.4, "Si": 3.24}}, "run_times": ["r²SCAN+rVV10 relaxation, perturbation theory with a field and Allen–Feldman sums in our DFT code (100 atoms): 384 s on 16 vCPUs (AMD EPYC)."]}